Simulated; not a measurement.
{"formula": "Cs3SrPu2O9", "space_group": "Cm", "property": "relaxed structure and formation energy", "method": {"name": "r²SCAN+U (U = 1 eV on Pu)", "program": "dft", "known_error": "On 18 oxides and halides of Np and Pu in our tests, each left out of the fit of its elements' energies, it missed measured formation enthalpies by 0.04 eV per atom on average, but, partly against estimated enthalpies, it put some halides 0.05 to 0.27 too low."}, "notes": ["A learned potential took the relaxation's first steps, and DFT finished it. No distortion of lower symmetry was looked for, except any that an order of spins or orbitals brings, so the crystal may be unstable against one.", "The values with spin–orbit coupling rest on a further run, with no atom moved and the spins started along c. All the others leave it out.", "The hull is built from a list of measured and predicted phases of these elements, in the same method. Most of those were relaxed by a learned potential and then loosely by DFT, which in a few left the potential's cell as it was.", "The energies of the metals with a U, and of O₂, F₂ and Cl₂, each have a shift that is fitted to measured formation enthalpies.", "The density takes Pu's mass number as 244.", "A label such as Cs1 counts that element's sites, in the structure's order.", "The formation energy is relative to bcc Cs, fcc Sr (ferromagnetic in r²SCAN, unlike the real metal; the moments lower that metal by about 8 meV per Sr atom), Pu's fitted energy and O₂'s fitted energy.", "Our list of phases has no other structure of this formula, so none was compared.", "The moments on plutonium are the spins alone, without the orbital moment, which opposes the spin and is usually as large or larger. The real moments on plutonium, and their order, may be quite different, or they may vanish.", "Plutonium has no stable isotope, so this crystal is radioactive.", "The formation energy isn't corrected for spin–orbit coupling.", "In our tests on NpO₂ and PuO₂, the gap in r²SCAN+U was 0.9 to 1.4 eV too narrow (against the measured gaps in McCleskey et al., J. Appl. Phys. 113, 013515, 2013).", "With spin–orbit coupling a gap in r²SCAN+U is usually too narrow, so it needn't be nearer the real one than the gap without.", "r²SCAN+U can choose the wrong magnetic order, or give one to a crystal that really has none.", "With a U, an order of the f orbitals can distort a crystal far more than it really does."], "caution": "Some of these results are doubtful; see the notes after them.", "structure": {"cell": {"a": 11.061, "b": 6.261, "c": 7.766, "beta": 90.85}, "sites": [["Cs", "2a", 0, 0, 0], ["Cs", "2a", 0.3309, 0, 0.6826], ["Cs", "2a", 0.6655, 0, 0.3408], ["Sr", "2a", 0.6691, 0, 0.8362], ["Pu", "2a", 0.3337, 0, 0.1846], ["Pu", "2a", 0.9924, 0, 0.5003], ["O", "2a", 0.1933, 0, 0.3268], ["O", "2a", 0.4728, 0, 0.0447], ["O", "2a", 0.8442, 0, 0.6493], ["O", "4b", 0.0703, 0.2178, 0.6447], ["O", "4b", 0.2592, 0.2226, 0.0358], ["O", "4b", 0.4178, 0.2568, 0.3415]], "relaxed_in": "r²SCAN+U (U = 1 eV on Pu)", "before_relaxation": {"source": "a calculated one from the Alexandria database", "space_group": "P-3m1", "cell": {"a": 6.341, "c": 7.802}, "sites": [["Cs", "1a", 0, 0, 0], ["Cs", "2d", "1/3", "2/3", 0.3416], ["Sr", "1b", 0, 0, 0.5], ["Pu", "2d", "1/3", "2/3", 0.847], ["O", "3e", 0.5, 0, 0], ["O", "6i", 0.1868, 0.8132, 0.6981]]}}, "values": {"formation_energy_eV_per_atom": -2.458, "energy_above_hull_meV_per_atom": 75, "band_gap_eV": 1.16, "gap_is_direct": true, "least_direct_gap_eV": 1.16, "density_g_per_cm3": 6.91, "volume_Å3_per_atom": 17.92, "magnetic_order": "ferrimagnetic", "kind_of_order_is_decided_in_this_method": true, "net_moment_μB_per_formula_unit": 1.0, "band_gap_with_spin_orbit_eV": 0.89, "dimensions_of_bonding": 3, "is_polar": true, "nearest_neighbours_Å": {"Pu–O": 1.9, "Sr–O": 2.44, "Cs–O": 3.08}, "neighbours": {"Cs1 and Cs2": "12 O at 3.13 to 3.29 Å [CsO₁₂ cuboctahedron]", "Cs3": "12 O at 3.08 to 3.18 Å [CsO₁₂ cuboctahedron]", "Sr": "6 O at 2.44 to 2.73 Å [SrO₆ octahedron, uneven bonds, angles 87 to 93°]", "Pu1": "6 O at 1.90 to 2.21 Å [PuO₆ octahedron, uneven bonds]", "Pu2": "6 O (5 at 1.96 to 2.12 and 1 at 2.62 Å) [PuO₆ octahedron, uneven bonds, angles 86 to 92°]", "O1": "2 Pu at 1.92 and 2.62 Å (176° apart) and 4 Cs (1 at 3.13, 2 at 3.15 and 1 at 3.29 Å)", "O2, O3, O4 and O5": "1 Pu at 1.90 to 2.02 Å, 1 Sr at 2.44 to 2.73 Å and 4 Cs at 3.08 to 3.20 Å", "O6": "2 Pu at 2.12 and 2.21 Å (177° apart) and 4 Cs (2 at 3.18, 1 at 3.20 and 1 at 3.26 Å)"}, "shortest_distances_of_other_pairs_Å": {"Cs–Pu": 3.81, "Cs–Sr": 3.81}, "lowest_mixture_of_other_formulas": [{"formula": "Cs2PuO4", "space_group": "I4/mmm", "share_of_atoms": 0.594, "formation_energy_eV_per_atom": -2.437, "structure_is_from": "the Materials Project"}, {"formula": "Sr5Pu5O18", "space_group": "P-1", "share_of_atoms": 0.17, "formation_energy_eV_per_atom": -3.198, "structure_is_by_analogy": true}, {"formula": "Sr2PuO5", "space_group": "P2_1/c", "share_of_atoms": 0.145, "formation_energy_eV_per_atom": -3.068, "structure_is_by_analogy": true}, {"formula": "CsO2", "space_group": "C2/c", "share_of_atoms": 0.091, "formation_energy_eV_per_atom": -1.056, "structure_is_from": "our own calculations"}], "energy_above_that_mixture_meV_per_atom": 75}, "notes_on_the_results": {"notes": ["The crystal's relaxation began in space group P-3m1 with 15 atoms in the primitive cell, and didn't keep that symmetry.", "Through its 6 O, Sr shares corners with 6 Pu. Through its 6 O, each Pu shares corners with 3 Sr and 3 Pu (Pu–O–Pu 176 to 177°). That count leaves out Cs.", "Occupations of the f shells' natural orbitals, out of 1 for each spin, with U = 1 eV on Pu: Pu1, majority 0.99, 0.57, 0.47, 0.46, 0.26, 0.24, 0.22 and minority 0.44, 0.29, 0.28, 0.22, 0.21, 0.20, 0.00; Pu2, majority 0.99, 0.98, 0.51, 0.47, 0.26, 0.25, 0.21 and minority 0.28, 0.26, 0.19, 0.17, 0.15, 0.10, 0.00. These 5f orbitals are found without spin–orbit coupling, which would mix them, so the real states are combinations of them.", "The electrons with a U may settle in several states, and this is the lowest that a search found in this cell. The orbitals with a U have less symmetry than the starting structure, and the atoms were free to follow.", "The band gap is direct, at the zone-boundary point k = (1, 0, −0.5). Both edges of the gap belong to the majority spin. Here k is in the reciprocal axes of the conventional cell."]}, "run_times": {"relaxation_and_ground_state": ["The learned potential PET-OMat, first guess at the structure, which DFT may not use (15 atoms): 10 s on 4 vCPUs (AMD EPYC).", "r²SCAN+U single point, 15 runs (15 atoms): from 37 s (36 k-points, light settings) to 2.6 min (36 k-points, spin-polarised) on 4 vCPUs (Intel Xeon), summing to 22 min.", "r²SCAN+U single point, 14 runs (spin-polarised): from 23 s (15 atoms, 36 k-points) to 4.4 min (30 atoms, 72 k-points) on 16 vCPUs (Intel Xeon), summing to 18 min.", "r²SCAN+U search for the lowest filling of the orbitals, 3 runs (15 atoms, spin-polarised, light settings): from 66 s (16 k-points) to 9.5 min (18 k-points) on 4 vCPUs (Intel Xeon), summing to 12 min.", "r²SCAN+U relaxation, 2 runs (15 atoms, spin-polarised): 3.0 min (36 k-points, 9 steps) and 8.9 min (100 k-points, 19 steps) on 16 vCPUs (Intel Xeon).", "r²SCAN+U single point with band energies, 3 runs (15 atoms, 144 k-points, spin-polarised): from 51 s (bands at 90 k-points) to 81 s (bands at 17 k-points) on 16 vCPUs, summing to 3.3 min.", "r²SCAN+U single point with band energies (15 atoms, 30 k-points, bands at 15 k-points, spin-polarised): 2.8 min on 4 vCPUs (Intel Xeon).", "r²SCAN+U+SOC single point with band energies, 2 runs (15 atoms, 30 k-points): 5.7 min (bands at 15 k-points) and 23 min (with a search for the band edges over many further k-points) on 16 vCPUs (Intel Xeon).", "Together these used 19 vCPU-hours."]}}